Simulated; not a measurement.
{"formula": "PdBi2", "space_group": "C2/m", "property": "phonon-limited electrical resistivity", "method": {"name": "Harmonic phonons and their coupling to the electrons by linear response in PBEsol, with spin–orbit coupling, and then the Boltzmann equation, whose result our own script scales to the converged plasma energy", "program": "dft", "known_error": "In our tests on 16 heavy metals it gave 0.6 to 1.3 times the measured resistivities, and typically 0.85 times."}, "notes": ["The mesh of phonons stands for a supercell 11 Å wide. The electrons' smearing of 0.4 eV, with which the phonons were calculated, can hide a weak charge-density wave. For the sums over the Fermi surface, the phonons and their coupling were interpolated onto a much denser mesh.", "The resistivity that is given without an axis is the inverse of the conductivity's mean over directions, the mean free path is a mean too, and the plasma energy a root mean square.", "In our tests on 19 superconductors, which were without spin–orbit coupling, λ in PBEsol missed the value inferred from experiment by a factor of 1.4 on average.", "It's in PBEsol since we don't run r²SCAN's linear response with spin–orbit coupling.", "The remaining notes are on the crystal's structure and ground state.", "A real form can lie above another if it is made at high pressure or temperature. DFT can also misrank two forms, as r²SCAN puts rutile above anatase, and hcp Co above bcc."], "caution": "Some of these results are doubtful; see the notes after them.", "values": {"resistivity_300K_microohm_cm": 44, "principal_resistivity_300K_microohm_cm": [32, 47, 66], "directions_of_principal_resistivity": ["along b", "at 8° to c", "at 5° to a"], "resistivity_rise_300K_percent_per_K": 0.34, "resistivity_77K_microohm_cm": 10, "resistivity_of_8nm_wire_along_best_of_three_axes_300K_microohm_cm": 48, "current_weighted_mean_free_path_300K_nm": 5.1, "drude_lifetime_300K_fs": 8.0, "electronic_thermal_conductivity_by_wiedemann_franz_300K_W_per_m_K": 17, "plasma_energy_eV": 3.7, "principal_plasma_energy_eV": [3.1, 3.6, 4.3], "directions_of_principal_plasma_energy": ["at 6° to a", "at 7° to c", "along b"], "root_mean_square_fermi_speed_1e6_m_per_s": 0.61, "states_of_both_spins_at_fermi_level_per_eV_per_atom": 0.36, "electron_phonon_coupling_lambda": 0.51, "transport_electron_phonon_coupling": 0.51, "phonon_energy_below_which_half_of_the_transport_coupling_lies_meV": 7.6, "phonon_energy_below_which_half_of_the_resistivity_at_77K_lies_meV": 7.2}, "measured": ["Measured: electron–phonon coupling constant 0.54 (alpha, monoclinic centrosymmetric, single crystal, by McMillan's formula, heat capacity with McMillan analysis)."], "structure": {"cell": {"a": 12.878, "b": 4.298, "c": 5.719, "beta": 103.34}, "sites": [["Pd", "4i", 0.2221, 0, 0.33], ["Bi", "4i", 0.1607, 0, 0.8148], ["Bi", "4i", 0.4269, 0, 0.7054]], "relaxed_in": "r²SCAN", "starting_structure": "a measured one from the Crystallography Open Database"}, "ground_state": {"method": "r²SCAN", "program": "dft", "energy_above_hull_meV_per_atom": 18, "magnetic_order": "none"}, "notes_on_the_results": {"notes": ["A separate calculation in r²SCAN, without spin–orbit coupling, gave 29 μΩ cm at 300 K, so either value may be well off.", "The values aren't for the structure given, but for the one to which it relaxes again in PBEsol without spin–orbit coupling, where its volume is 3.4% smaller.", "In μΩ cm, the resistivity is 1207 times the transport coupling, λ_tr, over the square of the plasma energy in eV, times 0.99 for how fully 300 K excites the phonons, and times 1.00 for the rest: the current favours the states that scatter least, and the bands change within kT of the Fermi level. The rise with temperature and the value at 77 K are by Ziman's formula, which at 77 K lay 10 to 80% above the full Boltzmann equation in our tests.", "The wire is a square one along b, the best of three directions at right angles, whose walls scatter every electron diffusely. Wires in other directions may differ: in our two tests on cubic metals, they gave up to 7% more in NiAl, and about twice as much in ReO₃.", "The mean free path isn't scaled to the converged plasma energy, and its convergence with the mesh for the Fermi surface wasn't checked. With an eighth of the points on the mesh for the Fermi surface, the resistivity comes out within 1%, and the wire's differs by under 1%. The full mesh's density of states is within 3% of the converged one. The phonons' own mesh wasn't refined. The phonons were calculated directly at none of the wavevectors that would double the primitive cell, so an instability there could be missed.", "The remaining notes are on the crystal's structure and ground state.", "The crystal lies 18 meV per atom above another structure of this formula, one from Alexandria in space group Fm-3m."]}, "run_times": {"this_property": ["PBEsol single point, 2 runs (6 atoms): 5 s (72 k-points) and 11 s (588 k-points) on 4 vCPUs (AMD EPYC).", "PBEsol relaxation (6 atoms, 270 k-points, 6 steps): 22 s on 4 vCPUs (Intel Xeon).", "PBEsol+SOC DFPT electron–phonon coupling with its ground state, Boltzmann resistivity and Eliashberg equations (6 atoms, 243 k-points, 9-point q-mesh, 4,608-point fine k- and q-mesh): 90 min on 60 vCPUs (AMD EPYC).", "Together these used 90 vCPU-hours."]}}